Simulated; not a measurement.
{"formula": "CdF2", "space_group": "Fm-3m", "property": "sound speeds, the Debye temperature, and rough estimates of the thermal conductivity", "method": {"name": "Christoffel's equation for sound, starting from the crystal as relaxed in SCAN", "program": "VASP 6.6.1", "run_in": "SCAN", "by_quantity": ["Debye temperature, longitudinal speed of sound, transverse speed of sound: SCAN, from the elastic constants"], "in_general": "The elastic constants, from strained cells in the ground state's own method, give the speeds and the Debye temperature. Cahill's model gives the conductivity of a glass, and Slack's formula a rough one for the crystal, with no scattering calculated and the anharmonicity guessed from Poisson's ratio. In our test on 51 measured crystals, with r²SCAN's elastic constants, Slack's was typically off by a factor of 2.6, either way. The ground state's own program gives the stresses. Our own scripts fit the elastic constants to them, and apply the published formulas."}, "values": {"longitudinal_sound_speed_of_a_polycrystal_in_km/s": 5.02, "shear_sound_speed_of_a_polycrystal_in_km/s": 2.37, "Debye_mean_of_the_sound_speeds_in_km/s": 2.62, "highest_sound_speed_in_any_direction_in_km/s": 5.47, "lowest_sound_speed_in_any_direction_in_km/s": 2.0, "acoustic_impedance_of_a_polycrystal_in_MRayl": 32.2, "Debye_temperature_from_the_elastic_constants_in_K": 332, "least_lattice_thermal_conductivity_at_300_K_by_Cahill's_model_in_W/(m_K)": 0.88, "lattice_thermal_conductivity_at_300_K_by_Slack's_formula_in_W/(m_K)": 4.3}, "structure": {"cell": {"a": 5.382}, "sites": [["Cd", "4a", 0, 0, 0], ["F", "8c", 0.25, 0.25, 0.25]], "relaxed_in": "SCAN", "starting_structure": "a measured one from the Crystallography Open Database"}, "notes_on_the_results": {"notes": ["Sound, from the elastic constants by VASP's SCAN: in a polycrystal 5.02 km/s lengthwise and 2.37 in shear, from a bulk modulus of 114 GPa, a shear modulus of 35.9 GPa and a density of 6.41 g/cm³. Its acoustic impedance is 32.2 MRayl.", "The three waves' speeds in km/s are 5.47, 2.00 and 2.00 along a. Over all directions they range from 2.00 to 5.47.", "Debye temperature: 332 K, from a mean speed of 2.62 km/s, which is over the single crystal's directions and weights the slowest waves most.", "Cahill's model gives 0.88 W/(m K) at 300 K for the conductivity that its lattice would have as a glass, which is roughly the least that it could have.", "Slack's formula gives 4.3 W/(m K) at 300 K, for 3 atoms in the primitive cell and a Grüneisen parameter of 2.19, which is only guessed from Poisson's ratio, 0.36. No scattering of phonons was calculated."]}, "run_times": {"this_calculation": ["The learned potential PET-OMat, finite-difference Hessian to precondition DFT's relaxation, 2 runs (3 atoms): 8 to 10 s each on 4 vCPUs (Intel Xeon).", "VASP, SCAN relaxation in a fixed cell for the elastic constants, 2 runs (3 atoms, 8×8×8 k-mesh, 2 steps): 98 s to 1.8 min each on 4 vCPUs (AMD EPYC).", "Together these used 15 vCPU-minutes."]}}